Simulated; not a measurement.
{"film": "borosilicate glass with four B to 15 Si", "guest": "Ni", "charge": "+1", "method": "Plane-wave PAW DFT in our DFT code, at Γ, in fixed periodic cells with one added atom of the guest. Many starts were proposed by a learned potential, and r²SCAN found every structure here, with a cutoff of 330 eV, coarse grids and a held total spin. Energies are single points at those structures, with a free spin and the program's search for lower electronic states, in r²SCAN, r²SCAN+rVV10 and PBEsol at 570 eV, and in HSE06 and DD-PBE0 at 510 eV. (The cutoffs are smooth, and the program's warnings quote their upper ends, 10% higher.) Another method may prefer another site, spin or path than r²SCAN's. DD-PBE0 is PBE0 with 1/ε∞ of exact exchange, here 0.47. A full shell with a wide gap was tested for a magnetic state only in r²SCAN. There is no spin–orbit coupling, and no thermal or zero-point term. A cell's highest filled and lowest empty Kohn–Sham levels are given where they lie at the guest, shifted for its images, which can put them outside the gap.", "cells": "The film is modelled by 5 periodic cells, with no surface, which were chosen from 12 for a low energy and a wide gap. Each was built from chosen groups, with no dangling bond, by Wooten, Winer and Weaire's bond switching on our own rough springs, at a chosen 2.12 g/cm³, so its chemistry is assumed, and a deposited film has more defects. The learned potential PET-MAD-S 1.6 then relaxed each, with or without a brief anneal, and kept whichever of 40 or more local disturbances lowered it, and r²SCAN+rVV10 relaxed it to zero stress. This record uses 2 of them.", "check_against_measurements": "This film and charge haven't been checked. In the method's main check, which it missed, singly charged ions' barriers in SiO₂ and As₂Se₃ were about a quarter too low. Six looser comparisons were from 56% too low to 31% too high, and four disputed or doubtful measurements were missed by factors of 2 to 9.", "known_errors": "Cells' barriers scatter by a median 21% of their mean. A missed chain leaves a barrier too high, and a missed site too low. Searched twice as hard from another seed, 11 barriers under 2.8 eV moved by a mean of 7% (37% at worst). Higher ones are usually too high: 11 moved by a mean of 12% (39% at worst), mostly downwards. The RPA, at r²SCAN's structures, differed from 113 full shells' barriers by a mean of 4%, and VASP's r²SCAN from 14 barriers by 1%. In cells four times as large, 9 barriers at charge +1 moved by a mean of 1.4%, and 3 other saddles weren't found again. Real films have rarer and deeper traps, and other defects, than a few small cells do.", "film_alone": {"atoms_in_a_cell": {"Si": 30, "B": 8, "O": 72}, "density_g_per_cm3": 2.11, "r²SCAN_permittivity_at_Γ_as_a_median_of_three_cells": {"static": 3.62, "optical": 2.11}, "gap_at_Γ_eV": {"r²SCAN": 6.36, "r²SCAN+rVV10": 6.22, "PBEsol": 5.68, "HSE06": 7.48, "DD-PBE0": 10.54}}, "definitions": "A cell's barrier is the highest top on the lowest chain of hops found that takes the guest from its lowest site to a site at least 10 Å away, and counts from the lowest site. The search, in r²SCAN, pulled the guest from the low sites in many directions, ran elastic bands between some of them, converged the saddles that mattered, and relaxed to both sides of each. The other methods were run only at the first site and r²SCAN's one or two highest tops, so they can miss their own highest. It's that atom's own barrier, with no field and no other defect. The charge is the whole cell's, and the barrier has no correction for its images. The film's strain energy is that of its atoms as they stand, with the guest taken away, over the untouched film. Its lasting change compares the last site with the first, each emptied and relaxed. Two of the film's atoms count as bonded up to 0.33 Å over their covalent radii's sum, unless both are Si, Ge, B or P and they share two or more N, O or C neighbours. A bond is listed as broken or made only if their distance also changes by over 0.5 Å, and a metal's contacts with metals, Si or Ge aren't listed.", "this_charge's_mean_energy_over_the_stablest_at_mid-gap_eV": {"r²SCAN": 0.0, "HSE06": 0.0}, "mean_barrier_eV": {"r²SCAN": 0.76, "r²SCAN+rVV10": 0.78, "PBEsol": 0.87, "HSE06": 0.67, "DD-PBE0": 0.69}, "methods_spread_percent_of_r²SCAN's": 26, "methods_agree_on_the_cells'_order": true, "rates": {"about": "log₁₀ of the rate a second of such a move, from each method's mean barrier, with an assumed prefactor of 10¹³ a second, no field, and the film and the charge unchanged. An error of 0.2 eV is 1.5 powers of ten at 400 °C.", "100 °C": {"r²SCAN": 2.7, "r²SCAN+rVV10": 2.5, "PBEsol": 1.2, "HSE06": 4.0, "DD-PBE0": 3.7, "r²SCAN's_slowest_and_fastest_cells": [2.4, 3.1]}, "400 °C": {"r²SCAN": 7.3, "r²SCAN+rVV10": 7.2, "PBEsol": 6.5, "HSE06": 8.0, "DD-PBE0": 7.8, "r²SCAN's_slowest_and_fastest_cells": [7.1, 7.5]}}, "by_cell": {"cell 1": {"search": "220 pulls and 9 bands met 104 sites and 26 converged saddles, in 10,777 force calls, of which the last 3,928 gained little or nothing.", "barrier_eV": {"r²SCAN": 0.79, "r²SCAN+rVV10": 0.8, "PBEsol": 0.96, "HSE06": 0.72, "DD-PBE0": 0.73}, "r²SCAN": {"lowest_site": {"film's_bonds_changed": "none", "neighbours_Å": "O 2.01, O 2.02, O 2.10", "guest's_Bader_charge_e": 0.76, "cell's_moment_μB": 1.0, "guest's_Hirshfeld_moment_μB": 0.95, "highest_filled_level": {"over_the_film's_valence_edge_eV": 2.17, "share_on_the_guest": 0.92}, "lowest_empty_level": {"over_the_film's_valence_edge_eV": 4.16, "share_on_the_guest": 0.83}, "film's_strain_energy_eV": 0.6, "atoms_within_3.6_Å_of_the_guest_xyz": "O -1.92 -0.59 0.10; O 1.94 0.46 -0.32; O -0.06 0.83 1.92; O 0.56 -0.06 -2.47; Si 1.98 0.55 -1.98; Si -0.93 2.23 1.64; Si -2.00 -2.25 0.09; Si -2.95 0.72 -0.03; B 0.97 0.59 2.86; O -2.32 1.83 0.94; Si 2.83 1.01 1.00; O -0.02 3.13 0.66; O 2.20 0.29 2.32; O -1.00 -2.84 1.20; O -1.48 -2.75 -1.35; O -2.86 1.22 -1.55"}, "highest_top": {"distance_from_the_lowest_site_Å": 4.7, "film's_bonds_changed_since_then": "none", "neighbours_Å": "O 2.09, O 2.27, O 2.29", "guest's_Bader_charge_e": 0.81, "cell's_moment_μB": 1.0, "guest's_Hirshfeld_moment_μB": 1.0, "highest_filled_level": {"over_the_film's_valence_edge_eV": 2.07, "share_on_the_guest": 0.93}, "lowest_empty_level": {"over_the_film's_valence_edge_eV": 3.64, "share_on_the_guest": 0.91}, "film's_strain_energy_eV": 1.07, "atoms_within_3.6_Å_of_the_guest_xyz": "O -1.82 -0.99 -0.29; O -0.42 2.22 0.18; O 2.18 -0.70 -0.02; B -0.20 2.59 -1.16; O 1.09 -2.47 -1.04; B -1.94 -1.44 -1.63; O 1.00 2.32 -1.73; B 2.27 -1.99 -0.58; O -1.84 -1.70 2.17; Si -2.82 -1.59 0.91; Si 3.27 -0.14 1.12; O -1.33 -2.61 -1.95; O 0.43 -0.99 3.38; O 3.01 1.44 1.25"}, "hops": [{"top_eV": 0.58, "neighbours_at_the_top_Å": "O 1.93, O 1.97, O 2.45", "next_site_eV": 0.32, "neighbours_there_Å": "O 1.96, O 2.03, O 2.12", "guest_moves_Å": 3.1, "film's_largest_move_Å": 0.3, "lesser_sites_passed": 2}, {"top_eV": 0.79, "neighbours_at_the_top_Å": "O 2.09, O 2.27, O 2.29", "next_site_eV": 0.45, "neighbours_there_Å": "O 1.98, O 2.08, O 2.09", "guest_moves_Å": 3.2, "film's_largest_move_Å": 0.7, "lesser_sites_passed": 1}, {"top_eV": 0.67, "neighbours_at_the_top_Å": "O 2.06, O 2.07, O 2.33, O 2.34", "next_site_eV": 0.26, "neighbours_there_Å": "O 2.02, O 2.02, O 2.19", "guest_moves_Å": 1.6, "film's_largest_move_Å": 1.0, "lesser_sites_passed": 1}, {"top_eV": 0.58, "top_is": "the highest point of a pull or a band, as no saddle converged", "neighbours_at_the_top_Å": "O 1.90, O 1.91", "next_site_eV": 0.35, "neighbours_there_Å": "O 1.93, O 2.05, O 2.06", "guest_moves_Å": 2.2, "film's_largest_move_Å": 0.4}, {"top_eV": 0.76, "neighbours_at_the_top_Å": "O 1.95, O 1.98, B 2.09", "next_site_eV": 0.23, "neighbours_there_Å": "O 2.01, O 2.06, O 2.11, O 2.20", "guest_moves_Å": 3.6, "film's_largest_move_Å": 0.5, "lesser_sites_passed": 2}, {"top_eV": 0.66, "neighbours_at_the_top_Å": "O 2.03, O 2.09, O 2.11, O 2.47", "next_site_eV": 0.54, "neighbours_there_Å": "O 2.06, O 2.08, O 2.14, O 2.23", "guest_moves_Å": 1.4, "film's_largest_move_Å": 0.5, "lesser_sites_passed": 1}], "film's_bonds_changed_at_the_end": "none", "lasting_change_in_the_film_eV": 0.0}}, "cell 2": {"search": "267 pulls and 13 bands met 112 sites and 41 converged saddles, in 13,025 force calls, of which the last 4,094 gained little or nothing.", "barrier_eV": {"r²SCAN": 0.73, "r²SCAN+rVV10": 0.75, "PBEsol": 0.78, "HSE06": 0.62, "DD-PBE0": 0.66}, "r²SCAN": {"lowest_site": {"film's_bonds_changed": "none", "neighbours_Å": "O 2.05, O 2.06, O 2.12, O 2.25", "guest's_Bader_charge_e": 0.76, "cell's_moment_μB": 1.0, "guest's_Hirshfeld_moment_μB": 0.95, "highest_filled_level": {"over_the_film's_valence_edge_eV": 2.44, "share_on_the_guest": 0.93}, "lowest_empty_level": {"over_the_film's_valence_edge_eV": 4.41, "share_on_the_guest": 0.85}, "film's_strain_energy_eV": 0.59, "atoms_within_3.6_Å_of_the_guest_xyz": "O 1.29 0.34 1.56; O -1.15 0.60 -1.61; O 0.73 -1.79 -0.86; O -1.60 1.43 0.67; Si -1.70 1.96 -0.85; Si 0.97 -2.93 0.35; Si 2.55 -0.77 1.61; Si 0.94 1.56 2.64; O 1.82 -2.20 1.52; Si -0.80 0.40 -3.21; Si 0.53 -2.23 -2.47; O -0.69 3.17 -1.08; O -0.62 1.53 3.02; O -0.20 -1.07 -3.30; Si -1.89 2.04 2.17; O 3.49 -0.53 0.33; O -0.44 -3.39 0.94"}, "highest_top": {"distance_from_the_lowest_site_Å": 5.1, "film's_bonds_changed_since_then": "none", "neighbours_Å": "O 2.05, O 2.09, O 2.50", "guest's_Bader_charge_e": 0.8, "cell's_moment_μB": 1.0, "guest's_Hirshfeld_moment_μB": 0.97, "highest_filled_level": {"over_the_film's_valence_edge_eV": 2.9, "share_on_the_guest": 0.93}, "lowest_empty_level": {"over_the_film's_valence_edge_eV": 4.24, "share_on_the_guest": 0.92}, "film's_strain_energy_eV": 0.56, "atoms_within_3.6_Å_of_the_guest_xyz": "O 1.49 1.41 -0.10; O 0.60 -1.26 -1.55; O 0.33 -2.37 0.72; O -2.11 0.88 -1.07; B 1.35 2.02 -1.36; O 0.82 1.26 -2.37; Si 0.62 -2.75 -0.83; Si 1.20 -0.28 -2.76; Si 3.01 1.06 0.50; O -2.78 -1.57 -0.69; O 0.99 -1.29 2.88; B -2.03 2.11 -1.71; Si -3.04 -0.35 -1.69; O 2.85 0.64 2.01; O 3.52 -0.22 -0.33"}, "hops": [{"top_eV": 0.68, "neighbours_at_the_top_Å": "O 2.06, O 2.14, O 2.34, O 2.49", "next_site_eV": 0.26, "neighbours_there_Å": "O 1.99, O 2.02, O 2.22, O 2.44", "guest_moves_Å": 4.1, "film's_largest_move_Å": 0.2, "lesser_sites_passed": 3}, {"top_eV": 0.73, "neighbours_at_the_top_Å": "O 2.05, O 2.09, O 2.50", "next_site_eV": 0.29, "neighbours_there_Å": "O 1.92, O 2.04, O 2.07", "guest_moves_Å": 3.4, "film's_largest_move_Å": 0.4, "lesser_sites_passed": 5}, {"top_eV": 0.73, "neighbours_at_the_top_Å": "O 2.04, O 2.05", "next_site_eV": 0.26, "neighbours_there_Å": "O 1.97, O 2.06, O 2.15, O 2.50", "guest_moves_Å": 3.1, "film's_largest_move_Å": 0.3, "lesser_sites_passed": 2}, {"top_eV": 0.65, "neighbours_at_the_top_Å": "O 2.00, O 2.05, O 2.40", "next_site_eV": 0.11, "neighbours_there_Å": "O 1.97, O 2.04, O 2.09", "guest_moves_Å": 3.0, "film's_largest_move_Å": 0.7, "lesser_sites_passed": 2}, {"top_eV": 0.42, "neighbours_at_the_top_Å": "O 1.96, O 1.99", "next_site_eV": 0.16, "neighbours_there_Å": "O 2.05, O 2.08, O 2.22, O 2.23", "guest_moves_Å": 2.5, "film's_largest_move_Å": 1.1, "lesser_sites_passed": 1}, {"top_eV": 0.64, "neighbours_at_the_top_Å": "O 2.04, O 2.07, O 2.08", "next_site_eV": 0.46, "neighbours_there_Å": "O 2.02, O 2.12, O 2.16, O 2.20", "guest_moves_Å": 2.4, "film's_largest_move_Å": 0.6, "lesser_sites_passed": 1}], "film's_bonds_changed_at_the_end": "none", "lasting_change_in_the_film_eV": 0.0}}}, "run_times": ["further relaxations at one charge, in r²SCAN at the searches' cutoff, in our DFT code, 2 runs (111 atoms): 214 s each on one H100.", "a stretch of the search for hops, in r²SCAN at the searches' cutoff, in our DFT code, 2 runs (111 atoms): 2,849 to 3,455 s each on one H100.", "single points in r²SCAN, with the search for lower states, in our DFT code, 6 runs (110 to 111 atoms): 128 to 682 s each on 8 vCPUs (AMD EPYC 9755, Intel Xeon 6975P-C).", "single points in r²SCAN, then r²SCAN+rVV10, then PBEsol, with the search for lower states, in our DFT code, 6 runs (111 atoms): 168 to 714 s each on 8 vCPUs (AMD EPYC 9755, Intel Xeon Platinum 8375C).", "single points in HSE06, then DD-PBE0, with the search for lower states, in our DFT code, 6 runs (111 atoms): 27 to 46 s each on one H100.", "relaxations of the film with the guest taken out, in r²SCAN at the searches' cutoff, in our DFT code, 2 runs (110 atoms): 196 to 266 s each on 4 vCPUs (AMD EPYC 9755)."]}